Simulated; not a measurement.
{"step": "Ru(EtCp)* → Ru(cyclo[C(CHCH3)CHCHCHCH])* + H*", "abbreviations": {"EtCp": "ethylcyclopentadienyl, C7H9"}, "face": "CsCl-type RuSi(110)", "about": "Part of a network of reactions for the thermal atomic layer deposition of RuSi on itself. The slab was cut from the crystal at rev-vdW-DF2's lattice (a = 2.931 Å), and is 6.3 Å thick, with its lowest 50% of atoms held and Ru and Si outermost. In rev-vdW-DF2 it had the lowest surface energy of 8 endings of 5 low-index faces that aren't polar, each in its smallest cell, at chemical potentials midway between those of the film's equilibria with its two neighbouring solids. In rev-vdW-DF2's tests of this slab with Cl, CO and an adatom, a finer k-mesh than the energies' moved an energy of adsorption by up to 0.03 eV (1.5%), a wider cell (where the site was the same) by 0.02 eV (1.1%), and more held layers by 0.04 eV (2.2%), where the percentages are of those energies' mean size. The film is taken to be this form of the crystal, though it may grow in another, or be amorphous.", "method": "Plane-wave PAW DFT in our DFT code. rev-vdW-DF2 made the structures and vibrations, from starts that learned potentials proposed, and r²SCAN+rVV10, optB88-vdW and RPBE are single points on those structures. optB88-vdW is close kin to rev-vdW-DF2, so their agreement shows little, and RPBE has no dispersion, so it binds large fragments too weakly. A star marks what is adsorbed. Each fragment is alone in its cell on a clean face, where a film that grows is crowded and rough. Energies are electronic, with no zero-point energy unless they say so. The slab is Ru32Si32, with its lowest 32 atoms held, in a cell of 0.97 nm² by 25 Å, with a dipole correction. Its k-mesh is 2×2 shifted for structures and 3×3 for energies, which are extrapolated from a Gaussian smearing of 0.2 eV. Each energy had a search for lower electronic states. rev-vdW-DF2's also tested for a magnet, and the other methods have spin only where it found one. Wavenumbers are with the slab held still, so by the reduced mass the stretch of a bond to one of its atoms is too low, by up to about half where that atom is much the lighter. Reactants and products are each at their lowest found, and apart, from runs that aren't among those timed here. Atoms count as bonded within 1.22 times the sum of their covalent radii plus 0.1 Å, and hollows of different stacking aren't told apart.", "search": "The learned potential PET-MAD began 18 scans and 40 guesses with the bonds half made, and refined the lowest, which it also tried at 24 other places. Another learned potential climbed from 32 copies of the lowest tops. DFT tried 3 of the lowest paths, and a lower one may exist. Moves between sites and conformers are taken to be faster than the step. One calculator jumped between all these structures, which is the likely cause of any warning on its trajectory's energy.", "known_errors": ["Against 15 barriers of small molecules on Ru, Rh, Ir and NiAl, derived from measurements (three are those of functionals that match molecular beams, one of them RPBE), the mean absolute error was 0.41 eV (46% of the mean size) in rev-vdW-DF2, 0.50 (55%) in r²SCAN+rVV10, 0.35 (39%) in optB88-vdW and 0.16 (18%) in RPBE. On average rev-vdW-DF2 put the 7 from the gas 0.56 eV (77%) too low, the 5 splittings on the surface 0.29 eV (31%) too low and the 3 recombinations 0.28 eV (22%) too high. In rev-vdW-DF2, 29 differences between them of over 0.2 eV (0.87 on average) were 58% off, and 86% had the right sign. So rev-vdW-DF2 missed our pass mark (0.2 eV and 25%, with differences under 50% off and 85% right in sign). RPBE met it. Trends between faces are barely tested. No measured case had a halogen, a precursor or a large ligand, or was on Mo or a silicide.", "In all 26 whole reactions that were checked against tabulated enthalpies (of metal halides, carbonyls and RuO₄), all four methods put the way from the gaseous precursor to the film too far uphill, by a mean 1.6 to 1.9 eV a molecule (47% to 57% of the mean size). Their spread doesn't show this error, and how it's shared among the steps is unknown.", "A random 162 steps were searched again on PET-MAD alone, about three times as hard and from another seed. In rev-vdW-DF2 its top was over 0.1 eV lower (about 14% of a typical barrier) in 24, and that much higher in 11. Only 10 of the lower ones were converged saddles that lead to the products, and those were at most 0.5 eV lower.", "As a test of the program alone, VASP made r²SCAN+rVV10 single points on the same structures for 1099 steps of smaller fragments without spin. Its barriers differed from our DFT code's by a mean 0.004 eV (0.6% of their mean size), and by at most 0.03."], "outcome": "The top is a saddle that was converged on DFT's forces, with a negative curvature along its mode. DFT relaxations from its two sides gave the structures before and after it. Those could stop at 0.05 eV/Å, so either may be a shelf and no true minimum.", "top_above_the_reactants_eV": {"rev-vdW-DF2": 1.09, "r²SCAN+rVV10": 1.19, "optB88-vdW": 1.11, "RPBE": 1.28, "range": "0.19 eV, 16% of their mean size (0.10 eV without RPBE)"}, "reaction_energy_eV": {"rev-vdW-DF2": 0.49, "r²SCAN+rVV10": 0.53, "optB88-vdW": 0.59, "RPBE": 0.88, "range": "0.39 eV, 63% of their mean size (0.10 eV without RPBE)", "signs": "agree"}, "rates": {"about": "By transition-state theory, at kT/h over the highest in free energy of the top and the two sides, with no tunnelling, diffusion or count of equivalent paths. Where two fragments meet, a constant is per site, and is to be multiplied by both coverages. The adsorbate's atoms vibrate harmonically on a rigid slab, with imaginary modes and those under 50 cm⁻¹ raised to that, which understates the entropy of what is loosely bound.", "°C": [200, 300, 400], "forward": {"rev-vdW-DF2_zero_point_change_to_the_top_eV": -0.19, "rev-vdW-DF2_prefactor_over_the_top_at_300_°C_per_s": "2.6e+12", "log10_rate_constant_per_s": {"rev-vdW-DF2": [2.7, 4.5, 5.7], "r²SCAN+rVV10": [1.7, 3.6, 5.0], "optB88-vdW": [2.5, 4.3, 5.6], "RPBE": [0.7, 2.8, 4.3], "range": [2.0, 1.7, 1.4], "range_without_RPBE": [1.0, 0.9, 0.7]}}, "backward": {"rev-vdW-DF2_zero_point_change_to_the_top_eV": -0.06, "rev-vdW-DF2_prefactor_over_the_top_at_300_°C_per_s": "1.8e+13", "log10_rate_constant_per_s": {"rev-vdW-DF2": [7.4, 8.5, 9.2], "r²SCAN+rVV10": [6.8, 7.9, 8.8], "optB88-vdW": [8.3, 9.2, 9.8], "RPBE": [9.5, 10.2, 10.7], "range": [2.7, 2.3, 1.9], "range_without_RPBE": [1.5, 1.3, 1.0]}}}, "in_rev-vdW-DF2": {"apart": {"Ru(EtCp)*": "Ru to 2 Ru and 2 Si", "Ru(cyclo[C(CHCH3)CHCHCHCH])*": "Ru to 2 Ru and 2 Si; C to 1 Ru", "H*": "H to 1 Ru"}, "along_the_path": {"before": {"eV_against_the_top_on_the_structures_mesh": -1.12, "parting_C6–H7_Å": 1.1, "bonded": "Ru to 2 Ru and 2 Si"}, "top": {"eV_against_the_top_on_the_structures_mesh": 0.0, "parting_C6–H7_Å": 1.94, "bonded": "Ru to 2 Ru and 2 Si; H to 1 Ru"}, "after": {"eV_against_the_top_on_the_structures_mesh": -0.34, "parting_C6–H7_Å": 2.92, "bonded": "Ru to 2 Ru and 2 Si; H to 1 Ru"}}, "at_the_top": {"bonds_to_the_slab_Å": {"Ru1–Si(s)": [2.25, 2.39], "Ru1–Ru(s)": [2.6, 2.89], "H7–Ru(s)": [1.69]}, "own_bonds_Å": {"C2–C6": 1.49, "Ru1–C9": 2.44, "C6–C9": 1.39, "Ru1–C10": 2.29, "C9–C10": 1.45, "Ru1–C12": 2.22, "C10–C12": 1.42, "Ru1–C14": 2.21, "C12–C14": 1.44, "Ru1–C16": 2.24, "C9–C16": 1.47, "C14–C16": 1.43}, "bader_charge_e": -0.44, "bader_charges_e": {"Ru1": -0.22, "C2": 0.02, "C6": -0.01, "C9": -0.03, "C10": -0.11, "C12": -0.1, "C14": -0.1, "C16": -0.11}, "work_function_eV": {"clean": 5.14, "with_it": 4.17}, "d_band_centre_of_the_bonded_atoms_when_clean_eV": -1.33, "largest_move_of_a_slab_atom_Å": 0.3, "wavenumbers_cm-1": "161i 50 58 84 101 141 144 172 191 215 308 313 365 446 473 551 578 616 618 713 775 785 800 838 871 883 952 990 1018 1032 1039 1080 1178 1244 1298 1332 1346 1369 1381 1402 1423 1430 1558 2898 2938 3002 3078 3131 3138 3144 3152", "structure_Å": "Ru1 0.00 0.00 1.61; C2 -2.30 -3.29 3.50; H3 -3.23 -3.79 3.19; H4 -1.48 -3.69 2.88; H5 -2.09 -3.60 4.54; C6 -2.41 -1.81 3.39; H7 -2.97 -1.72 1.54; H8 -3.39 -1.36 3.52; C9 -1.31 -0.96 3.43; C10 -1.35 0.49 3.40; H11 -2.25 1.08 3.35; C12 -0.03 0.99 3.60; H13 0.25 2.03 3.69; C14 0.88 -0.13 3.63; H15 1.96 -0.07 3.77; C16 0.12 -1.32 3.42; H17 0.51 -2.33 3.42; Si(s) -0.86 -1.61 0.07; Si(s) 1.14 1.10 0.01; Ru(s) -1.73 0.91 -0.10; Ru(s) 1.77 -1.48 -0.12; Ru(s) -3.35 -1.52 -0.10"}}, "run_times": ["a search for a fragment's poses with the learned potential PET-MAD (81 atoms): 743 s on 16 vCPUs (Intel Xeon).", "a search for a step's saddles with the learned potential PET-MAD (81 atoms): 733 s on 16 vCPUs (AMD EPYC).", "rev-vdW-DF2 search for a saddle and its ends in our DFT code, with the learned potential PET-MAD choosing the steps, 2 runs (81 atoms): 442 to 937 s each on 16 vCPUs (AMD EPYC).", "rev-vdW-DF2 relaxation of a slab in our DFT code (64 atoms): 22 s on 16 vCPUs (AMD EPYC).", "rev-vdW-DF2 single point on a slab in our DFT code, with a search for lower electronic states, 3 runs (64 to 81 atoms): 13 to 449 s each on 16 vCPUs (AMD EPYC).", "r²SCAN+rVV10 single point on a slab in our DFT code, with a search for lower electronic states, 2 runs (64 to 81 atoms): 79 to 101 s each on 16 vCPUs (AMD EPYC).", "optB88-vdW single point on a slab in our DFT code, with a search for lower electronic states, 2 runs (64 to 81 atoms): 22 to 41 s each on 16 vCPUs (AMD EPYC).", "RPBE single point on a slab in our DFT code, with a search for lower electronic states, 2 runs (64 to 81 atoms): 19 to 40 s each on 16 vCPUs (AMD EPYC, Intel Xeon).", "searches for saddles and their ends with a learned potential, and not DFT (81 atoms): 25 s on one shared H100.", "rev-vdW-DF2 force constants of an adsorbate by finite differences in our DFT code, 3 runs (81 atoms): 453 to 620 s each on 16 vCPUs (AMD EPYC, Intel Xeon)."]}